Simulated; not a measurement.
{"formula": "Cu6Zn3As4S12", "space_group": "R3", "property": "point defect", "of": {"defect": "Ge on As's site", "site": ["As", "3a", 0, 0, 0.3121]}, "method": {"name": "HSE06 supercell at one k-point, with the atoms held where r²SCAN left them after a search in PBEsol, and corrected for its size", "program": "VASP 6.6.1, with our DFT code for the band gap and the permittivities, and pydefect 0.10.1 for the correction", "known_error": "Twenty donors' levels were 0.13 eV from measured ones on average, but the eight deeper than 0.1 eV were 0.3 off and the worst 1.2."}, "notes": ["Only the nearest neighbours are listed, so longer bonds may be left out.", "The remaining notes are on the crystal's structure and ground state.", "r²SCAN puts Cu's and Ag's filled d levels too high, so such a compound's gap is typically 0.6 to 1.1 eV too narrow, and can close."], "caution": "Some of these results are doubtful; see the notes after them.", "structure": {"cell": {"a": 13.43, "c": 9.141}, "sites": [["Cu", "9b", 0.037, 0.592, 0], ["Cu", "9b", 0.0526, 0.1674, 0.6776], ["Zn", "9b", 0.1067, 0.3584, 0.9963], ["As", "3a", 0, 0, 0.3121], ["As", "9b", 0.1629, 0.1168, 0.9969], ["S", "9b", 0.0311, 0.5977, 0.7501], ["S", "9b", 0.0453, 0.1694, 0.4274], ["S", "9b", 0.1052, 0.3551, 0.7393], ["S", "9b", 0.1921, 0.1317, 0.7541]], "relaxed_in": "r²SCAN", "starting_structure": "a calculated one from the Materials Cloud three-dimensional crystals database, as copied in the data set Massive Atomic Diversity"}, "values": {"host_band_gap_eV": 1.64, "stable_charges": [0, -1], "transition_levels": [{"charges": "0/-1", "above_valence_band_eV": null, "below_conduction_band_eV": null}]}, "ground_state": {"method": "r²SCAN", "program": "our DFT code", "energy_above_hull_meV_per_atom": 32, "magnetic_order": "none"}, "notes_on_the_results": {"notes": ["Charges from +1 to −1 were calculated, in a supercell of 50 atoms whose images lie 9.9 Å apart. There, at one mean-value k-point, away from Γ, VASP relaxed eight defect structures with PBEsol, and then, with r²SCAN, the best at each charge that the defect held. A relaxation stops, often at its first step in the second functional, once it is predicted to gain under 4 meV more in the first or 8 meV in the second, and that gain is counted. One that runs out of steps may have up to 50 meV left. The size correction (after Kumagai and Oba) uses a static permittivity of 12.1 to 12.3 by axis. Of two sites it is on the one that is lowest at a charge of −1, by 0.07 eV in PBEsol. Its other charges were started only there, and on another site its levels may differ.", "VASP then ran HSE06 on two of the defect's structures and on the perfect cell, with the atoms held. Those are the states that were stable in r²SCAN or might become so, and the hybrid hasn't tested any other charge. The valence-band top is the perfect cell's highest level, moved by r²SCAN's step from its k-point to the true top, and the gap of 1.6 eV is HSE06's by our DFT code.", "A carrier is widely spread in the hybrid. In so small a cell its exchange with itself and the size correction then make its level too deep, so that isn't settled. In our tests such acceptors came out 0.15 to 0.35 eV deeper than measured.", "As the Fermi level rises through the gap, the defect's charge goes from 0 to −1. (0/−1) isn't settled, and came out 0.13 eV above the valence-band top and 1.50 eV below the conduction-band bottom. No positive state was found to be stable in the gap.", "Counting from the valence-band top, the study from r²SCAN's energies, in the same gap, has (0/−1) shallow, about 0.069 eV from the valence-band top by a hydrogen-like model.", "At a charge of −1, it has 3 S at 2.36 Å, where As had 3 S at 2.30 Å. At a charge of 0, with one unpaired electron, it has 3 S at 2.36 Å, where As had 3 S at 2.30 Å.", "At a charge of 0 a carrier has a wide orbital, which in so small a cell gains up to 0.14 eV too much by exchange with itself, so it may be bound that much less."]}, "run_times": {"this_property": ["Our DFT code, r²SCAN single point (25 atoms, 3×3×3 k-mesh): 21 s on 4 vCPUs (AMD EPYC).", "Our DFT code, HSE06 single point with band energies (25 atoms, 28 k-points, bands at 2 k-points): 4.5 min on 16 vCPUs (AMD EPYC).", "Our DFT code, r²SCAN single point with band energies (25 atoms, 54 k-points, bands at 4 k-points): 17 s on 16 vCPUs (AMD EPYC).", "Our DFT code, r²SCAN DFPT Γ-point phonons, permittivity and Born charges with their ground state (25 atoms, 4×4×4 k-mesh, further k-points of its own for the field's response): 6.5 min on 16 vCPUs (AMD EPYC).", "pydefect, finite-size charge corrections, 8 runs: 2 to 3 s each on 4 vCPUs (AMD EPYC), summing to 17 s.", "Its runs, timed or not, include those on the perfect crystal, and the semilocal search for the defect's structures."]}}